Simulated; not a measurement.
{"material": "amorphous Co₆₅P₁₉Ta₁₆", "nominal_atomic_percent": {"Co": 65.0, "P": 19.0, "Ta": 16.0}, "how_its_cells_were_made": "The learned potential PET-OMat-S 1.0 cooled 4 melts of about 100 atoms (starting temperature 2100 to 2200 K) at 23 to 25 K/ps, with its pressure corrected to DFT's, to 45% of their starting temperature, and then to 300 K in a few ps. VASP, in r²SCAN at one k-point, with collinear spin from a ferromagnetic start, then relaxed each glass's atoms and volume at 0 K. So fast a quench leaves more disorder than a real glass has, and the composition may really crystallise or unmix.", "cell": "Number 2 of 4. One cell's values scatter about the glass's.", "atoms_in_the_cell": {"Co": 65, "P": 19, "Ta": 16}, "structure": {"method": "A learned potential's quench, relaxed in r²SCAN by VASP.", "cubic_cell_side_angstrom": 10.573, "positions_angstrom": {"Co": [[3.56, 0.68, 6.53], [4.82, 6.18, 0.67], [6.85, 1.67, 0.31], [1.9, 8.16, 8.13], [3.88, 7.54, 2.32], [2.32, 10.41, 9.84], [1.42, 2.35, 10.37], [7.93, 10.06, 9.78], [10.39, 2.72, 1.93], [1.79, 8.63, 1.12], [1.76, 2.74, 6.21], [3.39, 4.38, 7.86], [5.53, 0.66, 2.49], [0.04, 2.31, 8.14], [5.66, 3.82, 1.01], [7.11, 5.91, 6.64], [8.14, 3.95, 1.52], [9.71, 9.76, 1.36], [1.72, 5.76, 6.83], [7.28, 5.81, 0.08], [3.83, 9.82, 1.43], [0.02, 6.66, 8.53], [2.79, 2.16, 8.55], [4.97, 5.76, 4.57], [0.48, 4.81, 4.8], [2.32, 3.15, 2.14], [4.62, 2.82, 3.22], [8.63, 8.06, 5.56], [9.72, 6.14, 6.4], [6.3, 6.48, 2.51], [4.05, 5.01, 2.52], [5.64, 1.27, 5.04], [5.33, 9.56, 6.26], [5.79, 8.88, 2.87], [1.89, 0.75, 4.57], [9.51, 3.14, 10.25], [8.7, 3.71, 6.26], [0.93, 4.47, 9.06], [1.53, 6.62, 10.47], [9.7, 0.77, 3.36], [6.46, 3.62, 5.11], [10.09, 5.1, 2.54], [7.44, 10.14, 1.67], [8.41, 8.0, 0.38], [4.59, 2.7, 6.89], [10.48, 7.14, 4.15], [8.18, 1.83, 8.56], [4.98, 3.15, 9.29], [9.29, 3.29, 3.92], [8.09, 7.35, 8.73], [0.13, 9.67, 5.27], [7.7, 10.27, 7.05], [5.76, 8.91, 8.69], [8.1, 8.01, 3.01], [2.5, 6.76, 4.71], [9.97, 8.66, 7.41], [4.17, 10.14, 4.22], [6.08, 8.19, 0.54], [10.3, 0.75, 10.04], [6.41, 7.68, 4.84], [2.78, 4.34, 4.51], [6.69, 3.58, 7.62], [2.71, 9.06, 5.9], [10.4, 7.49, 1.74], [9.81, 5.78, 0.04]], "P": [[3.72, 9.53, 7.94], [2.75, 6.19, 8.76], [8.97, 1.26, 1.12], [6.22, 4.38, 3.06], [5.15, 4.79, 6.53], [3.57, 2.23, 5.0], [8.46, 6.24, 1.81], [0.82, 2.59, 3.92], [4.28, 8.01, 4.49], [9.51, 0.07, 8.15], [7.07, 3.62, 9.88], [9.78, 9.17, 3.43], [6.9, 8.12, 6.99], [5.66, 10.31, 0.11], [0.94, 7.72, 6.08], [3.32, 1.04, 2.85], [0.76, 4.32, 0.76], [7.33, 1.84, 6.31], [0.19, 4.16, 6.97]], "Ta": [[5.6, 5.81, 8.94], [8.2, 5.58, 4.32], [7.36, 2.08, 3.08], [9.84, 1.46, 5.79], [5.68, 0.9, 8.3], [3.72, 8.11, 10.11], [4.03, 1.73, 0.52], [1.34, 0.15, 7.49], [1.78, 6.0, 2.42], [1.28, 0.56, 1.53], [4.28, 7.12, 6.89], [7.42, 10.11, 4.48], [8.71, 4.87, 8.5], [1.86, 8.9, 3.49], [0.07, 8.79, 9.87], [3.19, 4.43, 0.01]]}}, "density": {"method": "The volume that VASP's r²SCAN gave after the learned potential's quench.", "known_error": "Against 31 measured amorphous metals it was 3% high on average, and its root-mean-square error in a change was 9%.", "g_per_cm3": 10.3}}